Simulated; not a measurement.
{"formula": "Cu6AuZn5", "space_group": "Immm", "property": "electric field gradients and quadrupole couplings", "method": {"name": "r²SCAN", "program": "dft", "known_error": "These runs use's own PAW data, which differ from the ground state's."}, "notes": ["The gradients are for atoms at rest. Vzz is the tensor's principal value of largest size. A coupling is the size of eQVzz/h, for the isotope's tabulated quadrupole moment Q (Stone, IAEA, INDC(NDS)-0833, 2021). A site's number counts its element's sites in the structure's order.", "Spin–orbit coupling is left out, which can move the gradients at and beside Au. In our tests it moved some heavy elements' by next to nothing, and Bi's in Bi₂Se₃ by over half."], "caution": "Some of these results are doubtful; see the notes after them.", "structure": {"cell": {"a": 3.949, "b": 6.564, "c": 11.859}, "sites": [["Cu", "4g", 0, 0.2716, 0], ["Cu", "8l", 0, 0.2382, 0.3296], ["Au", "2b", 0, 0.5, 0.5], ["Zn", "2c", 0.5, 0.5, 0], ["Zn", "4i", 0, 0, 0.1618], ["Zn", "4j", 0.5, 0, 0.3276]], "relaxed_in": "r²SCAN", "starting_structure": "a calculated one from the Alexandria database"}, "values": {"sites": {"Cu1": {"Vzz_1e21_V_per_m2": -1.45, "asymmetry": 0.53, "isotope": "63Cu", "quadrupole_coupling_size_MHz": 7.72, "highest_NQR_line_MHz": 4.04}, "Cu2": {"Vzz_1e21_V_per_m2": -1.8, "asymmetry": 0.94, "isotope": "63Cu", "quadrupole_coupling_size_MHz": 9.56, "highest_NQR_line_MHz": 5.44}, "Au": {"Vzz_1e21_V_per_m2": 3.95, "asymmetry": 0.51, "Vzz_axis": "along a", "isotope": "197Au", "quadrupole_coupling_size_MHz": 52.2, "highest_NQR_line_MHz": 27.2}, "Zn1": {"Vzz_1e21_V_per_m2": -1.42, "asymmetry": 0.11, "isotope": "67Zn", "quadrupole_coupling_size_MHz": 4.19, "highest_NQR_line_MHz": 1.25}, "Zn2": {"Vzz_1e21_V_per_m2": -0.9, "asymmetry": 0.28, "isotope": "67Zn", "quadrupole_coupling_size_MHz": 2.64, "highest_NQR_line_MHz": 0.78}, "Zn3": {"Vzz_1e21_V_per_m2": -0.53, "asymmetry": 0.92, "isotope": "67Zn", "quadrupole_coupling_size_MHz": 1.55, "highest_NQR_line_MHz": 0.416}}}, "ground_state": {"method": "r²SCAN", "program": "dft", "energy_above_hull_meV_per_atom": 13, "magnetic_order": "none"}, "notes_on_the_results": {"notes": ["At Au, a coarser mesh of k-points changes the gradient by 19%.", "By Löwdin's projections in the DFT code, Au's d orbitals hold 9.75 electrons, and dxy + dx²−y² − (dxz + dyz)/2 − dz² is 0.00, with z along the axis of Vzz. These counts move charge from anions to cations, so they compare only between sites with like neighbours, and to about 0.03 electron. A positive imbalance makes Vzz more positive, but uneven p orbitals, which aren't counted, often outweigh it.", "The gradient at Au is less sure than the known error says. Those of linear gold(I) were 11 to 38% too small, and those of square-planar gold(III) up to 1.9 mm/s off, most of all where the measured one is near zero.", "At Cu1, Cu2, Zn1, Zn2 and Zn3, a coarser mesh of k-points may change the gradient by up to a quarter, or by 0.04 × 10²¹ V/m² where it is small.", "Where the asymmetry is near 1, Vzz's sign and axis say little."]}, "run_times": {"this_property": ["r²SCAN single point with electric field gradients (12 atoms, 1,296 k-points): 2.3 min on 4 vCPUs (Intel Xeon).", "r²SCAN single point with electric field gradients on a coarser k-mesh as a check (12 atoms, 540 k-points): 31 s on 4 vCPUs (Intel Xeon).", "r²SCAN single point (12 atoms, 540 k-points): 52 s on 4 vCPUs (AMD EPYC).", "Together these used 15 vCPU-minutes."]}}